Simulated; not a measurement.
{"formula": "La2Co2Cl", "space_group": "P-6m2", "property": "orbital make-up of the electronic states", "method": {"name": "r²SCAN, with Löwdin's projections of the states", "program": "our DFT code", "known_error": "In our tests on 61 crystals, our DFT code and VASP agreed within 0.05 eV on a centre and 1 point on a share nine times in ten, but another choice of orbitals often changes a share by 10 to 60% of itself, and typically moves a centre by 0.1 eV, or by 0.3 for an early metal's d and 0.7 for a metal's p."}, "notes": ["Our DFT code projects the states on free atoms' orbitals, made orthogonal by Löwdin's method, and our own script averages over energy, so counts and shares are approximate.", "A shell's centre is the mean energy of the middle 80% of its filled states, over all its element's atoms, and its marks are the means around their 10% and 90% points. Its count includes its share of the bonds, so a formally empty shell has one too.", "Energies are from the Fermi level, and states are counted down to −12 eV, or −17 for La 5d and Cl 3p. A shell may have gaps between its marks, so its centre is a mean and needn't be a level. Weight in a distant band can pull a mark far out, and the centre too.", "Densities of states are of both spins, and are converged to about 5%, except beside narrow peaks and in dips. Those at the Fermi level are averaged over about 0.1 eV, so beside a steep edge they take in its tail.", "The rest of the states lies in shells that aren't named, such as most elements' outer s, or in no orbital, as between the atoms. Most metals' empty p shells aren't projected on, so their neighbours' counts and shares take in part of that weight.", "The d shell of La is wide enough to take in part of the neighbours' states, so its weight in the filled states and at the Fermi level can be too high.", "The f shell of La is empty in the free atom, so its count is mixed in from other states, and its weight in the filled states and at the Fermi level depends much on the projection.", "The remaining notes are on the crystal's structure and ground state.", "r²SCAN can give a metal moments that are too large, or that the real one lacks, and can choose the wrong order."], "caution": "The crystal's structure or ground state is in some doubt; see the notes after the results.", "structure": {"cell": {"a": 4.04, "c": 8.414}, "sites": [["La", "2g", 0, 0, 0.2301], ["Co", "1c", "1/3", "2/3", 0], ["Co", "1e", "2/3", "1/3", 0], ["Cl", "1d", "1/3", "2/3", 0.5]], "relaxed_in": "r²SCAN", "starting_structure": "a calculated one, made by putting other elements into a structure from the Materials Project or the Crystallography Open Database and relaxing it with the learned potential PET-OMat"}, "values": {"filled_shells": {"La 5d": {"electrons_per_atom": 2.2, "centre_eV": -2.2, "lower_mark_eV": -5.6, "upper_mark_eV": -0.4}, "La 4f": {"electrons_per_atom": 0.2, "centre_eV": -2.02, "lower_mark_eV": -4.9, "upper_mark_eV": -0.4}, "Co 3d": {"electrons_per_atom": 7.7, "centre_eV": -2.62, "lower_mark_eV": -4.0, "upper_mark_eV": -1.2}, "Cl 3p": {"electrons_per_atom": 5.4, "centre_eV": -6.49, "lower_mark_eV": -6.9, "upper_mark_eV": -5.9}}, "states_at_the_fermi_level_per_eV_per_atom": 0.6, "mean_states_per_eV_per_atom_in_ranges_from_the_fermi_level": {"−1.5 to 0 eV": 0.62, "−0.3 to 0 eV": 0.41, "0 to 0.3 eV": 1.07, "0 to 1.5 eV": 1.3}, "shares_at_the_fermi_level_percent": {"La 5d": 47, "Co 3d": 40, "La 4f": 4, "Cl 3p": 1, "the rest": 8}, "states_at_the_fermi_level_per_eV_per_atom_of_its_element": {"La 5d": 0.71, "La 4f": 0.066, "Co 3d": 0.6, "Cl 3p": 0.023}}, "ground_state": {"method": "r²SCAN", "program": "our DFT code", "energy_above_hull_meV_per_atom": 0, "magnetic_order": "ferromagnetic", "kind_of_order_is_decided_in_this_method": false}, "notes_on_the_results": {"notes": ["Within 1.5 eV of the Fermi level the density of states, per eV and atom and averaged over about 0.1 eV, is highest (1.89) at +1.05 eV. Within 1.5 eV of the Fermi level it is lowest (0.37) at −0.30 eV.", "The remaining notes are on the crystal's structure and ground state.", "The magnetic order is undecided, since the lowest states are too close to rank with confidence."]}, "run_times": {"this_property": ["Our DFT code, r²SCAN single point with density of states (5 atoms, 500 k-points, 2,888-point k-mesh for the density of states, spin-polarised): 29 s on 16 vCPUs (Intel Xeon)."]}}